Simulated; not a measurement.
{"formula": "CuMgFeF6", "space_group": "P4_2nm", "property": "refractive index and optical absorption", "method": {"name": "r²SCAN+U by independent particles, moved to HSE06's gap, without excitons, local fields, phonons or spin–orbit coupling", "program": "dft", "known_error": "We have no test on magnets, and in our tests on 54 other crystals with direct gaps over 1.2 eV, it missed the refractive index measured below the gap by 3% on average."}, "notes": ["HSE06 can hold up moments and open a false gap in a compound that is really a metal, as many with one d electron or a mixed valence are.", "The onsets share the error of HSE06's gap. In our tests on 44 magnetic insulators of 3d metals, HSE06 missed the measured gap, mostly an edge of absorption, by 0.7 eV on average, and was usually too wide.", "The remaining notes are on the crystal's structure and ground state.", "r²SCAN+U can choose the wrong magnetic order, or give one to a crystal that really has none."], "caution": "Some of these results are doubtful; see the notes after them.", "values": {"refractive_index_at_long_wavelengths": 2.01, "electronic_permittivity": 4.03, "refractive_index_at_589_nm": 0.84, "refractive_index_at_589_nm_by_polarisation": {"across c": 0.92, "along c": 0.68}, "birefringence_at_long_wavelengths": 0.181, "birefringence_at_589_nm": 0.242, "abbe_number": null, "onset_of_direct_absorption_at_1_per_μm_eV": 1.33, "onset_above_band_gap_eV": 0.05, "onset_of_direct_absorption_at_10_per_μm_eV": 1.33, "direct_absorption_at_589_nm_per_μm": 0.6, "efficiency_of_an_ideal_solar_cell_0.5_μm_thick_by_direct_absorption_percent": 15.2}, "structure": {"cell": {"a": 4.622, "c": 9.605}, "sites": [["Cu", "2a", 0, 0, 0], ["Mg", "2a", 0, 0, 0.3345], ["Fe", "2a", 0, 0, 0.6681], ["F", "4c", 0.202, 0.202, 0.4963], ["F", "4c", 0.1976, 0.1976, 0.1752], ["F", "4c", 0.2028, 0.2028, 0.8326]], "relaxed_in": "r²SCAN+U (U = 2.5 eV on Fe)", "starting_structure": "a calculated one from the Alexandria database"}, "ground_state": {"method": "r²SCAN+U", "program": "dft", "energy_above_hull_meV_per_atom": 32, "magnetic_order": "antiferromagnetic"}, "notes_on_the_results": {"notes": ["Every transition is moved up by 0.97 eV, which makes the least direct gap 1.33 eV, as in HSE06. The band gap in HSE06 is 1.28 eV, and without phonons nothing is absorbed between the two.", "The transition across r²SCAN+U's least direct gap is weak: its Kane energy 2|p|²/m is 0.06 eV, as a mean over polarisations (0.02 across c and 0.12 along c). No transition at that point up to 3.0 eV higher has a mean Kane energy of 1 eV. But absorption is strong just above that gap, so the transition across the least direct gap doesn't describe the edge.", "Up to 8 eV, the mean ε₂, smoothed by 0.1 eV, has peaks of 12 at 1.4 eV, 0.14 at 3.5 eV, 0.32 at 5.6 eV and 0.75 at 6.8 eV.", "Light of 589 nm lies above the direct gap, so the index there is the real part of a complex one, which we haven't tested and which can change fast with the wavelength. The mean index rises by 1.2280 from 656 to 486 nm, for an Abbe number of -0.1, which doesn't count, since the crystal absorbs at or near those wavelengths.", "The mean indices, the absorption, its onsets and the efficiency are from n and k averaged over the three principal polarisations, whose permittivities are the eigenvalues of the complex tensor. The electronic permittivity is the mean of those eigenvalues in the static limit, and so needn't be the mean index squared. At 589 nm the three polarisations have indices of 0.68, 0.92 and 0.92, and coefficients 4πk/λ of 0.84, 0.47 and 0.47 per μm. Where the polarisations differ much, a real film or powder can be far from their mean, depending on its grains' size and orientation.", "Sunlight (AM1.5G) offers 36.3 mA/cm² above the band gap of 1.28 eV, of which a film 500 nm thick on a mirror, with no reflection at its front, absorbs 17.0. With only the radiative loss of a perfect absorber with that gap, a film's efficiency would be 15.2%. That is as uncertain as the absorption near the edge.", "At photon energies where a polarisation has a negative ε₁ and an ε₂ under 0.05, it reflects light and hardly absorbs it, so its k counts as zero in the absorption, the onsets and the efficiency. That holds for a uniform film, and for these smeared lines, which have no far tails. Lines with tails could absorb much of that light, and so could a film of very fine grains, unless all three ε₁ are negative. Counting that k would raise the efficiency from 15.2 to 20.3%.", "The shift exceeds the gap that it corrects, so the strength of the absorption near the edge is uncertain. Where that absorption is strong, the index is uncertain too, even at long wavelengths. In a magnet one shift for all transitions is crude, and those within an ion's own shell, which colour many such crystals, are missing.", "The remaining notes are on the crystal's structure and ground state.", "The crystal has moments on Cu, which has no U, and in our tests on such compounds so narrow a gap in r²SCAN+U was typically a seventh of HSE06's."]}, "run_times": {"this_property": ["HSE06 single point with band energies (36 atoms, 32 k-points, bands at 5 k-points, spin-polarised): 2.4 min on 32 vCPUs (AMD EPYC).", "r²SCAN+U single point with independent-particle optics (36 atoms, 100 k-points, 50-point k-mesh for the optics, 289 bands, k·p interpolation between the k-points, spin-polarised): 1.9 min on 16 vCPUs (AMD EPYC).", "r²SCAN+U single point with independent-particle optics (36 atoms, 100 k-points, 1 k-point for the optics, 61 empty bands, spin-polarised): 59 s on 16 vCPUs (AMD EPYC).", "Together these used 2.1 vCPU-hours."]}}